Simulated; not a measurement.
{"formula": "BaHTe", "space_group": "R3m", "property": "refractive index and optical absorption", "method": {"name": "r²SCAN+rVV10 by independent particles, moved to HSE06's gap, without excitons, local fields, phonons or spin–orbit coupling", "program": "dft", "known_error": "In our tests on 54 crystals with direct gaps over 1.2 eV, it missed the refractive index measured below the gap by 3% on average, while Abbe numbers were about a quarter too high, and absorption near the edge was often only half the measured."}, "notes": ["The onsets share the error of HSE06's gap. In our tests on 150 semiconductors to which it gave 1 to 4 eV, HSE06 missed the measured gap by 0.3 eV on average, and was up to about 1 eV too narrow in ionic ones.", "The remaining notes are on the crystal's structure and ground state.", "The gap in r²SCAN+rVV10 is typically 20 to 30% too narrow, by our tests.", "With spin–orbit coupling a gap in r²SCAN+rVV10 is usually too narrow, so it needn't be nearer the real one than the gap without."], "caution": "Some of these results are doubtful; see the notes after them.", "values": {"refractive_index_at_long_wavelengths": 2.36, "electronic_permittivity": 5.56, "refractive_index_at_589_nm": 2.55, "refractive_index_at_589_nm_by_polarisation": {"across c": 2.52, "along c": 2.61}, "birefringence_at_long_wavelengths": 0.065, "birefringence_at_589_nm": 0.088, "abbe_number": 8.7, "onset_of_direct_absorption_at_1_per_μm_eV": 3.13, "onset_above_band_gap_eV": 0.33, "onset_of_direct_absorption_at_10_per_μm_eV": 3.26, "direct_absorption_at_589_nm_per_μm": 0, "efficiency_of_an_ideal_solar_cell_0.5_μm_thick_by_direct_absorption_percent": 3.0}, "structure": {"cell": {"a": 4.874, "c": 25.603}, "sites": [["Ba", "3a", 0, 0, 0], ["Ba", "3a", 0, 0, 0.1693], ["H", "3a", 0, 0, 0.3233], ["H", "3a", 0, 0, 0.3531], ["Te", "3a", 0, 0, 0.5832], ["Te", "3a", 0, 0, 0.7533]], "relaxed_in": "r²SCAN+rVV10", "starting_structure": "a calculated one from the Alexandria database"}, "ground_state": {"method": "r²SCAN+rVV10", "program": "dft", "energy_above_hull_meV_per_atom": 29, "magnetic_order": "none"}, "notes_on_the_results": {"notes": ["Every transition is moved up by 0.39 eV, which makes the least direct gap 3.07 eV, as in HSE06. The band gap in HSE06 is 2.80 eV, and without phonons nothing is absorbed between the two.", "The transition across r²SCAN+rVV10's least direct gap, at Γ, is allowed: its Kane energy 2|p|²/m is 1.22 eV, as a mean over polarisations (0.00 across c and 3.7 along c).", "The polarisations' onsets lie close together: their spread, from where one reaches 1 per μm to where all do, is 0.05 eV.", "Up to 10 eV, the mean ε₂, smoothed by 0.1 eV, has a peak of 10 at 5.1 eV.", "Sunlight (AM1.5G) offers 3.1 mA/cm² above the band gap of 2.80 eV, of which a film 500 nm thick on a mirror, with no reflection at its front, absorbs 1.3 by direct transitions. With only the radiative loss of a perfect absorber with that gap, a film's efficiency would be 3.0%.", "Spin–orbit coupling, which is left out, narrows the least direct gap by 0.18 eV, and may move the onsets by as much."]}, "run_times": {"this_property": ["HSE06 single point with band energies (6 atoms, 50 k-points, bands at 2 k-points): 21 s on 16 vCPUs (Intel Xeon).", "r²SCAN+rVV10 single point with independent-particle optics (6 atoms, 108 k-points, 69 bands, k·p interpolation between the k-points): 29 s on 4 vCPUs (Intel Xeon).", "r²SCAN+rVV10 single point with independent-particle optics (6 atoms, 108 k-points, 1 k-point for the optics, 24 empty bands): 23 s on 4 vCPUs (Intel Xeon).", "Together these used 9.1 vCPU-minutes."]}}